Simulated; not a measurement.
{"formula": "Fe3Al", "space_group": "Fm-3m", "property": "the elastic constants, and the bulk, shear and Young's moduli, in HSE06", "method": {"name": "small strains in HSE06, starting from the crystal as relaxed in HSE06", "program": "dft", "run_in": "HSE06", "in_general": "The crystal is relaxed in HSE06, with D3 dispersion if its ground state is in HSE06+D3 or has layers, chains or molecules, and strained slightly along each independent direction, in its magnetic order. Each cell's atoms are relaxed on a coarse k-mesh, and r²SCAN's change of stress on a fine one corrects for that, except in magnetic, correlated or nearly gapless insulators. The moduli are Hill's means at 0 K. The DFT code relaxes the crystal and each strained cell's atoms, and gives the stresses. Our own scripts combine them and fit the constants.", "caveats": ["Those differ slightly, which adds to the error of any difference between the runs, and can by itself fail a check."]}, "caution": "Some of these results are doubtful; see the notes after them.", "structure": {"cell": {"a": 5.903}, "sites": [["Fe", "4a", 0, 0, 0], ["Fe", "8c", 0.25, 0.25, 0.25], ["Al", "4b", 0.5, 0.5, 0.5]], "relaxed_in": "HSE06", "starting_structure": "a calculated one from the Materials Project"}, "values": {"bulk_modulus_in_HSE06_in_GPa": null, "shear_modulus_in_HSE06_in_GPa": null, "Young's_modulus_in_HSE06_in_GPa": null}, "notes_on_the_results": {"notes": ["There are no reliable elastic constants in HSE06. A strained cell lies 5.7 meV per atom lower than it would if its stress were linear in the strain, so the stresses give no reliable elastic constants. That can happen where a strain lets an open shell's orbitals or spins settle into another state, or where the crystal is near an instability.", "A linear fit to the stresses all the same gives, in GPa, C₁₁ = −65.1, C₁₂ = 220, C₄₄ = 6.0 (atoms relaxed under strains of about 2%). By those the crystal would be mechanically unstable. These numbers may be far off, and don't count as results."]}, "run_times": {"this_calculation": ["r²SCAN relaxation in a fixed cell for the elastic constants, 3 runs (4 atoms, 18×18×18 k-mesh, spin-polarised): from 9 s (1 step) to 2.0 min (3 steps) on 16 vCPUs, summing to 3.3 min.", "HSE06 relaxation in a fixed cell for the elastic constants, 3 runs (4 atoms, 432 k-points, spin-polarised): from 22 s (1 step) to 5.6 min (6 steps) on 16 vCPUs, summing to 10 min.", "r²SCAN single point for the elastic constants, 5 runs (4 atoms, spin-polarised): from 4 s (432 k-points) to 7 s (9×9×9 k-mesh) on 4 vCPUs (AMD EPYC), summing to 30 s.", "r²SCAN single point for the elastic constants (4 atoms, 18×18×18 k-mesh, spin-polarised): 22 s on 4 vCPUs (AMD EPYC).", "r²SCAN single point for the elastic constants, 2 runs (4 atoms, 18×18×18 k-mesh, spin-polarised): 24 to 50 s each on 16 vCPUs (AMD EPYC).", "HSE06 single point for the elastic constants, 2 runs (4 atoms, 9×9×9 k-mesh, spin-polarised): 3.5 to 4.9 min each on 16 vCPUs (Intel Xeon).", "Together these used 6.2 vCPU-hours."]}}